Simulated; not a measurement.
{"formula": "Rb3Mn2Cl7", "space_group": "I4/mmm", "property": "relaxed structure and formation energy", "method": {"name": "r²SCAN+U+rVV10 (U = 1.7 eV on Mn)", "program": "dft", "known_error": "On oxides and halides with a U in our tests, it missed measured formation enthalpies by 0.03 eV per atom and volumes by 2% on average. Its competing phases and elements may have used one too. Put on one zero, their energies agreed within 0.13 meV per atom in nine of ten, but about one magnetic run in fifty ended in another state."}, "notes": ["A learned potential took the relaxation's first steps, and DFT finished it. No distortion of lower symmetry was looked for, except any that an order of spins or orbitals brings, so the crystal may be unstable against one.", "The hull is built from a list of measured and predicted phases of these elements, in the same method. Most of those were relaxed by a learned potential and then loosely by DFT, which in a few left the potential's cell as it was.", "The energies of the metals with a U, and of O₂, F₂ and Cl₂, each have a shift that is fitted to measured formation enthalpies.", "A label such as Rb1 counts that element's sites, in the structure's order.", "The formation energy is relative to bcc Rb, Mn's fitted energy and Cl₂'s fitted energy.", "Its gap is called direct or indirect in the zone of the magnetic cell, which is twice as large as the crystal's primitive cell and folds its bands.", "In our tests on five chlorides and bromides, the gap in r²SCAN with a U was up to 1.5 eV too narrow.", "r²SCAN+U+rVV10 can choose the wrong magnetic order, or give one to a crystal that really has none."], "caution": "Some of these results are doubtful; see the notes after them.", "values": {"formation_energy_eV_per_atom": -1.992, "energy_above_hull_meV_per_atom": 0, "band_gap_eV": 4.72, "gap_is_direct": false, "least_direct_gap_eV": 4.81, "density_g_per_cm3": 3.1, "volume_Å3_per_atom": 27.46, "magnetic_order": "antiferromagnetic", "kind_of_order_is_decided_in_this_method": true, "net_moment_μB_per_formula_unit": 0.0, "dimensions_of_bonding": 3, "is_polar": false, "nearest_neighbours_Å": {"Mn–Cl": 2.5, "Rb–Cl": 3.23}, "neighbours": {"Rb1": "12 Cl (8 at 3.52 and 4 at 3.56 Å) [RbCl₁₂ cuboctahedron]", "Rb2": "9 Cl (1 at 3.23, 4 at 3.38 and 4 at 3.57 Å)", "Mn": "6 Cl (1 at 2.50, 4 at 2.52 and 1 at 2.57 Å) [MnCl₆ octahedron]", "Cl1": "2 Mn at 2.57 Å (180° apart) and 4 Rb at 3.56 Å", "Cl2": "1 Mn at 2.50 Å and 5 Rb (1 at 3.23 and 4 at 3.57 Å)", "Cl3": "2 Mn at 2.52 Å (176° apart) and 4 Rb (2 at 3.38 and 2 at 3.52 Å)"}, "lowest_mixture_of_other_formulas": [{"formula": "Rb4Mn3Cl10", "space_group": "I4/mmm", "share_of_atoms": 0.708, "formation_energy_eV_per_atom": -1.975, "structure_is_from": "Alexandria"}, {"formula": "Rb2MnCl4", "space_group": "I4/mmm", "share_of_atoms": 0.292, "formation_energy_eV_per_atom": -2.027, "structure_is_from": "the Materials Project"}], "energy_above_that_mixture_meV_per_atom": -1}, "measured": ["Measured at an unlisted temperature: a = 5.089 Å and c = 26.146 Å (Amit et al., Israel Journal of Chemistry 10, 715, 1972; COD 1531071). The relaxed volume is 2.7% smaller. Only the cell is compared, since that entry's coordinates are uncertain.", "The measured magnetic order is antiferromagnetic, each moment antiparallel to its five nearest neighbours, by neutron diffraction, on a single crystal (Gurewitz et al., Physical Review B, 1976).", "A real order can be non-collinear, or repeat over a longer distance than any of the few arrangements that are calculated.", "Measured: density 3.04 g/cm³ (Sr3Ti2O7 type, pycnometry).", "Measured: density 3.06 g/cm³ (Sr3Ti2O7 type, X-ray density).", "Measured: volume 27.78 Å³/atom (diffraction).", "Measured: volume 28.21 Å³/atom (diffraction)."], "structure": {"cell": {"a": 5.03, "c": 26.048}, "sites": [["Rb", "2a", 0, 0, 0], ["Rb", "4e", 0, 0, 0.1815], ["Mn", "4e", 0, 0, 0.4015], ["Cl", "2b", 0, 0, 0.5], ["Cl", "4e", 0, 0, 0.3057], ["Cl", "8g", 0, 0.5, 0.0947]], "relaxed_in": "r²SCAN+U+rVV10 (U = 1.7 eV on Mn)", "before_relaxation": {"source": "a calculated one from the Materials Project", "space_group": "I4/mmm", "cell": {"a": 5.051, "c": 26.204}, "sites": [["Rb", "2a", 0, 0, 0], ["Rb", "4e", 0, 0, 0.1818], ["Mn", "4e", 0, 0, 0.4019], ["Cl", "2b", 0, 0, 0.5], ["Cl", "4e", 0, 0, 0.3068], ["Cl", "8g", 0, 0.5, 0.0949]]}}, "notes_on_the_results": {"notes": ["Through its 6 Cl, Mn shares corners with 5 Mn (Mn–Cl–Mn 176 to 180°). That count leaves out Rb.", "Learned potentials relaxed some other structures of this formula and put them higher, and DFT didn't calculate them, so one may still be lower.", "The relaxed crystal is itself among the listed phases, one from the Materials Project, and the Materials Project or the COD lists a sample in its space group.", "Occupations of the d shells' natural orbitals, out of 1 for each spin, with U = 1.7 eV on Mn: Mn, majority 1.00 × 3, 0.99 × 2 and minority 0.10 × 2, 0.03 × 3."]}, "run_times": {"relaxation_and_ground_state": ["The learned potential PET-OMat, first guess at the structure, which DFT may not use (12 atoms): 10 s on 4 vCPUs (AMD EPYC).", "r²SCAN+U+rVV10 single point, 6 runs (12 atoms, spin-polarised): from 9 s (25 k-points, light settings) to 14 s (72 k-points, light settings) on 4 vCPUs (AMD EPYC), summing to 66 s.", "r²SCAN+U+rVV10 single point, 8 runs (spin-polarised): from 6 s (24 atoms, 25 k-points, light settings) to 14 s (24 atoms, 36 k-points, light settings) on 16 vCPUs (AMD EPYC), summing to 72 s.", "r²SCAN+U+rVV10 relaxation (12 atoms, 25 k-points, spin-polarised, 5 steps): 10 s on 16 vCPUs (AMD EPYC).", "r²SCAN+U+rVV10 single point with band energies, 2 runs (24 atoms, 64 k-points, spin-polarised): 30 s (bands at 41 k-points) and 32 s (bands at 43 k-points) on 16 vCPUs (AMD EPYC).", "Together these used 43 vCPU-minutes."]}}